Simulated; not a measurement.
{"title": "Selective deposition: binding and first reactions of MoCl₅ [molybdenum pentachloride] on GaN(0001), with OH on three in four of the top Ga atoms and H₂O on the rest", "notation": "A star marks what is bound to the surface.", "series": [{"series": "Selective deposition: MoCl₅ [molybdenum pentachloride] on each surface", "what_changes": "the surface"}, {"series": "Selective deposition: each precursor on GaN(0001), with OH on three in four of the top Ga atoms and H₂O on the rest", "what_changes": "the precursor"}], "method": {"slab": "The slab was cut from the bulk crystal, with 4 bilayers, and H on three in four of the back's N atoms, which fills its bands. The lowest 2 bilayers and those H are held. The top's arrangement is the lowest in DFT of several that annealing with the learned potential PET-MAD-S proposed. For this record DFT relaxed all but the 57 held atoms of the slab's 132 (Ga₄₈N₄₈H₂₄O₁₂), in a periodic cell of 11.01 by 11.01 Å at 120° (1.05 nm²) that is 30 Å high.", "dft": "Plane-wave PAW DFT, with a cutoff of 540 eV (around which the plane waves fade out), a 2×2 mesh of k-points shifted from Γ by 0.5 and 0.5 of a step, Gaussian smearing of 0.01 eV and a dipole correction. Each gas is one molecule in a box, at the same cutoff. Structures were converged on r²SCAN+rVV10's own forces, to 0.03 eV/Å unless a doubt says otherwise, by our optimiser, in which a learned potential only chooses the next point. Each energy is then a single point with a search for lower electronic states, magnetic ones included. The values in HSE06-D3(BJ), optB88-vdW, rev-vdW-DF2 and ωB97M-V are such single points on r²SCAN+rVV10's structures, and not those methods' own minima or saddles. ωB97M-V was run only where r²SCAN+rVV10 gives the slab a gap of over 1.2 eV in all the states concerned.", "search_for_poses": "Poses of the whole molecule were proposed by the learned potential PET-MAD-S 1.6.0 and another learned potential, from 208 starts and by brief heating. DFT relaxed 7 of the lowest. The bound state is the lowest that stayed whole, of those and of the reactions' own starts, and a lower one may exist.", "search_for_reactions": "The sorts of reaction were chosen by rule, from the molecule's groups and the face's sites. Each was searched with the potential PET-MAD (PET-MAD-S 1.6, learned from r²SCAN without spin), with D3(BJ) added, from many docked starts at a few sites of each kind and from the lowest poses, by climbing from half-made bonds and by driving them. A second search with a learned potential proposed further paths. DFT followed the likeliest paths of the likeliest sorts, going by their tops and by how firmly their products are held. A product is its own path's, and a lower one may lie at another site. A saddle has a negative curvature in DFT, and was followed down on both sides. No barrier was searched for between the gas, the bound state and a path's own start. A lower path, or another reaction altogether, may exist.", "warnings": "The optimiser's points go through the program's interface for dynamics, which can warn of a trajectory's energy whenever the search jumps to an unrelated structure. A real change of electronic state at a given structure shows against its single point, and is then listed as a doubt.", "states": "All of these are r²SCAN+rVV10's, unless a key names another method. An atom's number is its place in the cell, and a bonded neighbour is any atom within about 1.3 times the sum of the covalent radii, which at a saddle can be a mere contact. Energies count from the surface before the step, with any arriving gas far away. An imaginary wavenumber is from DFT's curvature along a direction that the optimiser's model gave, so its size is a lower limit. Atoms' moments are Hirshfeld's. A slab's gap and edges are those of the whole thin slab at its k-points, surface states and underside included, so they aren't the material's own. Those points omit Γ, so they can overstate even the slab's gap, and serve only to compare states. Where a molecule has no bound empty level, its LUMO is a state of its box. The dipole is the whole cell's, and is positive where its positive end is on top. Lists of vibrations hold the other atoms still, and so can give a smaller imaginary one. Positions are those of the molecule and the atoms that hold it, with the vacuum along +z."}, "known_errors": ["This method's transition states missed our check against measurements: r²SCAN+rVV10 put 18 of 19, mostly of small molecules on silicon and metals, lower against the gas than experiments do, and was off by 0.38 eV on average (76% of their mean size, or 3.7 decades in a rate at 250 °C), and rev-vdW-DF2 by 0.30 eV (59%). A second check judged r²SCAN+rVV10's mean errors by pass marks that we fixed beforehand. Its measurements are mostly of small molecules, and its desorptions mostly of weakly bound ones, near 200 K. The 55 free-energy barriers to desorption from metals were 22% off, mostly too high, which passes, but is no better than guessing one value for all (rev-vdW-DF2 was 30% off, mostly too low, and misses). Without Au and Ag r²SCAN+rVV10's error is 32%, which would miss. The 31 on bare oxides and graphite were 18% off, which passes (rev-vdW-DF2 was 29% off, and misses). The 20 prefactors of desorption were 1.5 decades off, mostly too high, which only just passes, but is no better than guessing one value for all. The 16 free-energy barriers to a first reaction on metals were 26% off, mostly too low, which misses (rev-vdW-DF2 was 26% off, mostly too low, and misses). The 14 free-energy barriers to a layer's decomposition on metals were 51% off, mostly too high, which misses, and is no better than guessing one value for all (rev-vdW-DF2 was 50% off, and misses). The worst was four times too high, in a perfect layer that left its fragments no free site, and 3 more layers gave no value. The 10 chances that a precursor reacts at a collision were 4.2 decades off, too high in 8, which misses, and is no better than guessing one value for all (rev-vdW-DF2 was 4.0 decades off, too high in 8, and misses). About half of those references are our estimates from the dose that saturates a face, whereas the calculation is for its best site. The 12 chances that H₂ or CH₄ reacts at a collision with a metal were 1.6 decades off, too high in 12, which passes (rev-vdW-DF2 was 1.0 decades off, too high in 10, and passes). The 43 full layers' densities were 27% off, which misses. On metals the outcome was right for 42 of 43 molecules that react on heating, and 18 of 27 that leave whole, which misses. Another 5 of its slowest cases hadn't ended. No rate was checked for a precursor of Mo, Ru or Hf, on a native oxide, or for any precursor on a layer.", "In r²SCAN+rVV10, 39 bound states moved by 0.02 eV on average (1% of the binding), and by 0.2 eV at most. The tops of 34 fastest reactions moved by 0.11 eV (11% of the barrier): four were lower by 0.1 to 0.5 eV, and three were higher, the worst by 0.8 and 1.2 eV. Once a slower reaction's top fell by 0.5 eV, which made it the fastest. Both searches share their potentials and their rules for sites, so they can miss the same path.", "Outside the rates, energies are electronic ones, extrapolated to no smearing, with no zero-point, thermal or entropy terms and no spin–orbit coupling. They hold for this slab and coverage, and the slab's size wasn't varied for this case.", "The face is one ideal slab, without steps, defects or impurities other than any that its description names, and it carries one such molecule in each cell.", "These are calculated steps on ideal slabs, and no forecast of whether or where a film grows, even where the methods agree. A rule that we built on such steps called 22 of 50 published cases of selective deposition rightly (44%), where always saying “no selectivity” gets 25.", "The GaN slab isn't in its lowest form. The values here count from the slab as it was prepared, unless they say otherwise."], "doubts": ["The slab is undoped, so the field of the crystal's spontaneous polarisation isn't screened by carriers.", "Some of these results are doubtful; see the notes after them."], "binding": {"value": {"quantity": "adsorption energy, which is negative where it binds. With its sign turned it's the barrier to desorption, if none lies in the way of adsorption", "eV": {"r²SCAN+rVV10": -1.94, "HSE06-D3(BJ)": -2.2, "optB88-vdW": -1.85, "rev-vdW-DF2": -1.69}, "agreement": "The slab's 4 methods with dispersion agree on the sign, and span 0.51 eV, or 26% of r²SCAN+rVV10's value."}, "relaxed_poses_above_the_lowest_in_r²SCAN+rVV10_eV": "0.00 (it reacted), 0.23 (it reacted), 0.36, 0.48, 0.50, 0.62, 1.42. These are the relaxations' own energies, before any search for a lower magnetic state.", "held_by": "1 bond between its Mo and the face's O and 6 hydrogen bonds between its Cl and the face's H", "shortest_distances_Å": {"its Mo to the face's O": 1.83, "its Cl to the face's H": 1.94}, "its_most_stretched_bond": "Mo–Cl, by 10%", "states": {"the surface alone": {"bonded_neighbours_Å": {"H118": "O117 0.97", "O125": "H126 0.96, Ga93 1.84"}, "bader_charges_e": {"H118": 0.6, "O125": -1.25}, "gap_eV": {"r²SCAN+rVV10": 3.03, "HSE06-D3(BJ)": 3.76}, "band_edges_from_the_vacuum_eV": {"r²SCAN+rVV10": {"highest_filled": -6.6, "lowest_empty": -3.56}, "HSE06-D3(BJ)": {"highest_filled": -7.2, "lowest_empty": -3.44}}, "dipole_e_Å": -1.27}, "the free molecule": {"bonded_neighbours_Å": {"Mo133": "Cl138 2.22, Cl137 2.24, Cl134 2.24, Cl136 2.31, Cl135 2.31", "Cl136": "Mo133 2.31"}, "bader_charges_e": {"Mo133": 2.08, "Cl136": -0.46}, "moments_muB": {"molecule": 1.0, "Mo133": 0.79}, "homo_lumo_gap_eV": {"r²SCAN+rVV10": 0.49, "HSE06-D3(BJ)": 1.66}}, "the bound molecule": {"bonded_neighbours_Å": {"H118": "O117 0.98", "O125": "Mo133 1.83, Ga93 1.93", "Mo133": "O125 1.83, Cl137 2.32, Cl135 2.36, Cl136 2.37, Cl134 2.39, Cl138 2.44", "Cl136": "Mo133 2.37"}, "bader_charges_e": {"H118": 0.61, "O125": -1.07, "Mo133": 2.27, "Cl136": -0.54, "sum over the atoms from the gas": -0.41}, "moments_muB": {"cell": 1.0, "Mo133": 0.83}, "gap_eV": {"r²SCAN+rVV10": 1.18, "HSE06-D3(BJ)": 2.41}, "dipole_e_Å": -2.29}}, "vibrations": {"method": "r²SCAN+rVV10, harmonic, with imaginary wavenumbers written as negative", "moving_atoms": "H7Cl5MoO5", "zero_point_energy_less_the_reactants_eV": 0.02, "wavenumbers_per_cm": [3545, 3438, 3426, 2966, 2734, 2604, 2593, 1681, 1554, 1230, 1177, 1130, 1113, 944, 932, 911, 839, 757, 643, 617, 582, 577, 553, 520, 479, 459, 377, 344, 344, 316, 307, 301, 281, 274, 268, 258, 244, 235, 223, 198, 194, 188, 169, 155, 147, 144, 130, 123, 119, 93, 72, 61, 52, 38]}, "positions_Å": "Ga93 1.82 9.50 15.52; O117 -1.35 11.57 17.12; H118 -0.95 11.02 17.83; O125 1.77 9.38 17.44; Mo133 1.72 9.26 19.26; Cl134 0.49 7.21 19.36; Cl135 3.68 7.99 19.57; Cl136 -0.34 10.40 19.57; Cl137 1.76 9.38 21.58; Cl138 2.94 11.37 19.35"}, "reactions": [{"sort": "exchange of its Cl with the face's O–H", "equation": "O–H* + MoCl₅ → O–MoCl₄* + HCl", "reacting_bonds": {"where_the_path's_search_began": "at an OH bonded to one Ga, with the proton of a neighbour, an OH bonded to one Ga", "bonds_to_form": ["H110–Cl134", "Mo133–O117"], "bonds_to_break": ["O109–H110"], "pairs_that_the_search_drew_together": ["H118–O109"], "bonds_free_to_break_or_stay": ["Mo133–Cl134", "O117–H118"]}, "outcome": "Two saddles were found on the path.", "doubts": ["Some of these results are doubtful; see the notes after them."], "values": [{"quantity": "barrier, from the bound molecule to the highest saddle", "eV": {"r²SCAN+rVV10": 1.18, "HSE06-D3(BJ)": 1.22, "optB88-vdW": 1.15, "rev-vdW-DF2": 1.16}, "agreement": "The slab's 4 methods with dispersion span 0.07 eV, or 6% of r²SCAN+rVV10's value."}, {"quantity": "energy of the highest saddle, from the reactants apart", "eV": {"r²SCAN+rVV10": -0.76, "HSE06-D3(BJ)": -0.98, "optB88-vdW": -0.7, "rev-vdW-DF2": -0.52, "ωB97M-V": -0.66}, "agreement": "The slab's 5 methods with dispersion agree on the sign, and span 0.46 eV, or 61% of r²SCAN+rVV10's value."}, {"quantity": "reaction energy with all the products on the surface, from the reactants apart", "eV": {"r²SCAN+rVV10": -1.15, "HSE06-D3(BJ)": -1.44, "optB88-vdW": -1.13, "rev-vdW-DF2": -0.9, "ωB97M-V": -1.27}, "agreement": "The slab's 5 methods with dispersion agree on the sign, and span 0.54 eV, or 47% of r²SCAN+rVV10's value."}, {"quantity": "reaction energy with the by-product in the gas, from the reactants apart", "eV": {"r²SCAN+rVV10": -0.84, "HSE06-D3(BJ)": -1.14, "optB88-vdW": -0.82, "rev-vdW-DF2": -0.65, "ωB97M-V": -1.09}, "agreement": "The slab's 5 methods with dispersion agree on the sign, and span 0.49 eV, or 58% of r²SCAN+rVV10's value."}, {"quantity": "desorption energy of the by-product, which includes the surface's relaxation afterwards, with no barrier searched for", "eV": {"r²SCAN+rVV10": 0.31, "HSE06-D3(BJ)": 0.3, "optB88-vdW": 0.3, "rev-vdW-DF2": 0.26, "ωB97M-V": 0.19}, "agreement": "The slab's 5 methods with dispersion agree on the sign, and span 0.12 eV, or 39% of r²SCAN+rVV10's value."}], "states": [{"state": "the path's start", "is": "a minimum", "energy_eV": -1.05, "lengths_Å": {"H110–Cl134": 1.9, "Mo133–O117": 1.84, "O109–H110": 1.0, "H118–O109": 1.08, "Mo133–Cl134": 2.6, "O117–H118": 3.31}, "bonded_neighbours_Å": {"O109": "H110 1.00, H118 1.08, Ga86 1.89", "H110": "O109 1.00", "O117": "Mo133 1.84, Ga90 1.92", "H118": "O109 1.08", "Mo133": "O117 1.84, Cl136 2.29, Cl135 2.31, Cl137 2.37, Cl138 2.37, Cl134 2.60", "Cl134": "Mo133 2.60"}, "bader_charges_e": {"O109": -1.28, "H110": 0.62, "O117": -1.08, "H118": 0.66, "Mo133": 2.24, "Cl134": -0.62, "sum over the atoms from the gas": -0.36}, "moments_muB": {"cell": 1.0, "Mo133": 0.83}, "gap_eV": {"r²SCAN+rVV10": 1.23, "HSE06-D3(BJ)": 2.45}, "dipole_e_Å": -2.32, "other_bonds_since_the_reactants": "H124–O125 formed, and O122–H124 parted"}, {"state": "saddle 1", "is": "a saddle", "energy_eV": -0.76, "lengths_Å": {"H110–Cl134": 1.81, "Mo133–O117": 1.82, "O109–H110": 1.02, "H118–O109": 1.04, "Mo133–Cl134": 3.25, "O117–H118": 2.88}, "angles_deg": {"O109–H110–Cl134": 175, "Mo133–Cl134–H110": 83, "Cl134–Mo133–O117": 80, "H118–O117–Mo133": 97}, "imaginary_wavenumber_per_cm": 80, "bonded_neighbours_Å": {"O109": "H110 1.02, H118 1.04, Ga86 1.88", "H110": "O109 1.02", "O117": "Mo133 1.82, Ga90 1.93", "H118": "O109 1.04", "Mo133": "O117 1.82, Cl136 2.25, Cl135 2.29, Cl137 2.30, Cl138 2.41", "Cl134": "none"}, "bader_charges_e": {"O109": -1.29, "H110": 0.62, "O117": -1.09, "H118": 0.66, "Mo133": 2.21, "Cl134": -0.67}, "moments_muB": {"cell": 1.0, "Mo133": 0.82}, "gap_eV": {"r²SCAN+rVV10": 1.25, "HSE06-D3(BJ)": 2.45}, "dipole_e_Å": -2.3, "other_bonds_since_the_reactants": "H124–O125 formed, and O122–H124 parted"}, {"state": "intermediate 1", "is": "a minimum", "energy_eV": -1.25, "lengths_Å": {"H110–Cl134": 1.85, "Mo133–O117": 1.76, "O109–H110": 1.03, "H118–O109": 1.02, "Mo133–Cl134": 4.63, "O117–H118": 2.92}, "bonded_neighbours_Å": {"O109": "H118 1.02, H110 1.03, Ga86 1.89", "H110": "O109 1.03", "O117": "Mo133 1.76, Ga90 1.94", "H118": "O109 1.02", "Mo133": "O117 1.76, Cl135 2.28, Cl137 2.29, Cl136 2.30, Cl138 2.38", "Cl134": "none"}, "bader_charges_e": {"O109": -1.31, "H110": 0.64, "O117": -1.04, "H118": 0.66, "Mo133": 2.21, "Cl134": -0.66}, "moments_muB": {"cell": 1.0, "Mo133": 0.8}, "gap_eV": {"r²SCAN+rVV10": 1.47, "HSE06-D3(BJ)": 2.48}, "dipole_e_Å": -2.27, "other_bonds_since_the_reactants": "O115–H121 and H124–O125 formed, and O120–H121 and O122–H124 parted"}, {"state": "saddle 2", "is": "a saddle", "energy_eV": -1.14, "lengths_Å": {"H110–Cl134": 1.49, "Mo133–O117": 1.75, "O109–H110": 1.28, "H118–O109": 0.97, "Mo133–Cl134": 4.88, "O117–H118": 2.94}, "angles_deg": {"O109–H110–Cl134": 174, "Mo133–Cl134–H110": 54, "Cl134–Mo133–O117": 86, "H118–O117–Mo133": 91}, "imaginary_wavenumber_per_cm": 81, "bonded_neighbours_Å": {"O109": "H118 0.97, Ga86 1.87", "H110": "Cl134 1.49", "O117": "Mo133 1.75, Ga90 1.95", "H118": "O109 0.97", "Mo133": "O117 1.75, Cl137 2.28, Cl135 2.29, Cl136 2.34, Cl138 2.35", "Cl134": "H110 1.49"}, "bader_charges_e": {"O109": -1.25, "H110": 0.52, "O117": -1.03, "H118": 0.62, "Mo133": 2.21, "Cl134": -0.58}, "moments_muB": {"cell": 1.0, "Mo133": 0.8}, "gap_eV": {"r²SCAN+rVV10": 1.64, "HSE06-D3(BJ)": 2.75}, "dipole_e_Å": -2.14}, {"state": "the path's end", "is": "a minimum", "energy_eV": -1.15, "lengths_Å": {"H110–Cl134": 1.37, "Mo133–O117": 1.74, "O109–H110": 1.53, "H118–O109": 0.97, "Mo133–Cl134": 5.05, "O117–H118": 2.92}, "bonded_neighbours_Å": {"O109": "H118 0.97, Ga86 1.85", "H110": "Cl134 1.37", "O117": "Mo133 1.74, Ga90 1.96", "H118": "O109 0.97", "Mo133": "O117 1.74, Cl137 2.28, Cl135 2.30, Cl138 2.34, Cl136 2.34", "Cl134": "H110 1.37"}, "bader_charges_e": {"O109": -1.25, "H110": 0.45, "O117": -1.02, "H118": 0.6, "Mo133": 2.21, "Cl134": -0.48}, "moments_muB": {"cell": 1.0, "Mo133": 0.8}, "gap_eV": {"r²SCAN+rVV10": 1.7, "HSE06-D3(BJ)": 2.94}, "dipole_e_Å": -2.03}, {"state": "the surface after the step", "is": "a minimum", "lengths_Å": {"Mo133–O117": 1.74, "H118–O109": 0.97, "O117–H118": 3.98}, "bonded_neighbours_Å": {"O109": "H118 0.97, Ga86 1.81", "O117": "Mo133 1.74, Ga90 1.98", "H118": "O109 0.97", "Mo133": "O117 1.74, Cl137 2.28, Cl135 2.32, Cl138 2.32, Cl136 2.37"}, "bader_charges_e": {"O109": -1.25, "O117": -1.0, "H118": 0.59, "Mo133": 2.22}, "moments_muB": {"cell": 1.0, "Mo133": 0.81}, "gap_eV": {"r²SCAN+rVV10": 1.62, "HSE06-D3(BJ)": 2.9}, "band_edges_from_the_vacuum_eV": {"r²SCAN+rVV10": {"highest_filled": -6.66, "lowest_empty": -5.04}, "HSE06-D3(BJ)": {"highest_filled": -7.57, "lowest_empty": -4.67}}, "dipole_e_Å": -1.79}, {"state": "the leaving gas", "is": "a molecule of HCl", "lengths_Å": {"H110–Cl134": 1.28}, "bonded_neighbours_Å": {"H110": "Cl134 1.28", "Cl134": "H110 1.28"}, "bader_charges_e": {"H110": 0.29, "Cl134": -0.29}, "homo_lumo_gap_eV": {"r²SCAN+rVV10": 7.77, "HSE06-D3(BJ)": 8.29}}], "vibrations_at_its_top": {"method": "r²SCAN+rVV10, harmonic, with imaginary wavenumbers written as negative", "moving_atoms": "H6Cl5MoO4", "zero_point_energy_less_the_reactants_eV": -0.03, "wavenumbers_per_cm": [3476, 3288, 2710, 2574, 2425, 2344, 1604, 1556, 1243, 1158, 1024, 996, 956, 948, 845, 779, 763, 683, 638, 550, 537, 524, 408, 394, 357, 352, 303, 287, 274, 265, 245, 224, 216, 204, 200, 186, 172, 162, 144, 136, 125, 113, 97, 93, 56, 47, 21, -75]}, "positions_Å": {"saddle 1": "Ga86 -0.96 7.94 15.34; Ga90 -0.92 11.12 15.52; O109 -1.42 7.94 17.17; H110 -0.74 8.08 17.92; O117 -0.90 11.10 17.46; H118 -2.24 8.56 17.31; Mo133 -1.02 11.32 19.26; Cl134 0.51 8.46 19.17; Cl135 -0.14 10.80 21.31; Cl136 -2.44 13.02 19.67; Cl137 -2.70 9.85 19.80; Cl138 0.70 13.01 19.36", "the surface after the step": "Ga86 -0.94 7.93 15.42; Ga90 -0.92 11.12 15.35; O109 -1.19 8.11 17.20; O117 -0.93 11.23 17.32; H118 -1.05 7.27 17.66; Mo133 -0.98 11.27 19.06; Cl135 0.37 9.51 19.74; Cl136 -2.33 13.14 19.58; Cl137 -2.70 10.06 19.93; Cl138 0.72 12.62 19.86"}, "notes_on_the_results": {"doubts": ["By the path's start, O122–H124 parted too. The energies include that.", "By intermediate 1, O120–H121 parted too. The energies include that."]}}], "other_sorts_that_were_searched": [{"sort": "a reaction in which the face's O–H bond parts", "equation": "MoCl₅ → MoCl₅*, with new covalent bonds", "outcome": "DFT followed it, but its top, its product or its rate was unsound, so its values are left out. As calculated it wasn't clearly faster than those that are given, though it might be."}], "rates": {"about": "Rates are by transition-state theory, from each named method's energies on r²SCAN+rVV10's structures, with a value for each temperature. The spread is the range of the methods' logarithms. rev-vdW-DF2 and optB88-vdW are close kin, so their agreement shows little. Gases are ideal, with their translation, rigid rotation, symmetry number and spin. Calculated vibrations are r²SCAN+rVV10's harmonic ones, of the whole molecule and of the surface's light atoms that it engages. A small imaginary one counts as real, and any under 50 cm⁻¹ is raised to that. Every site is taken to cover 0.2 nm², to match the calculated one, to ignore its neighbours and to trap each molecule that strikes it while it's empty. Desorption follows from that by detailed balance. “At once” marks a constant over kT/h, about 10¹³ s⁻¹, where this theory fails and no spread is given. A reaction's rate is how fast an unreacted site is converted for good, if that were its only reaction. A product can fall back until its by-product leaves, or until a further step uses it up, which is assumed to take a second. Only the time that a site spends unreacted is counted, so a rate can exceed that step's. The rate includes the wait for a molecule, so it can't exceed the collisions, and methods that all reach that limit may still differ on the barrier. Tunnelling, other conformers and a weakly bound molecule's free gliding are left out, so the spread isn't the whole error. These are single steps on an ideal face, and not rates of growth.", "celsius": [150, 250, 350, 450], "gas_pressure_Pa": 10, "log10_collisions_with_a_site_per_second": [4.2, 4.1, 4.1, 4.1], "the_whole_molecule": {"vibrations": "calculated", "entropy_of_adsorption_J_per_mol_K_at_250_C_and_1_bar": -227, "desorption": {"log10_prefactor_per_second_at_250_C": 19.8, "arrhenius_activation_energy_eV_at_250_C": {"r²SCAN+rVV10": 1.91, "rev-vdW-DF2": 1.66, "optB88-vdW": 1.82, "HSE06-D3(BJ)": 2.17}, "log10_rate_constant_per_second": {"r²SCAN+rVV10": [-2.9, 1.4, 4.4, 6.5], "rev-vdW-DF2": [0.0, 3.8, 6.4, 8.2], "optB88-vdW": [-1.9, 2.3, 5.1, 7.1], "HSE06-D3(BJ)": [-6.0, -1.1, 2.3, 4.7], "spread": [6.0, 4.9, 4.1, 3.5]}}, "log10_share_of_sites_taken_if_it_did_not_react": {"r²SCAN+rVV10": [0.0, 0.0, -0.4, -2.4], "rev-vdW-DF2": [0.0, -0.2, -2.3, -4.1], "optB88-vdW": [0.0, 0.0, -1.0, -3.0], "HSE06-D3(BJ)": [0.0, 0.0, 0.0, -0.7], "spread": [0.0, 0.2, 2.3, 3.4]}}, "reactions": [{"equation": "O–H* + MoCl₅ → O–MoCl₄* + HCl", "vibrations": "calculated", "over_its_transition_state_from_the_bound_molecule": {"log10_prefactor_per_second_at_250_C": 12.5, "arrhenius_activation_energy_eV_at_250_C": {"r²SCAN+rVV10": 1.13, "rev-vdW-DF2": 1.12, "optB88-vdW": 1.1, "HSE06-D3(BJ)": 1.17}, "log10_rate_constant_per_second": {"r²SCAN+rVV10": [-1.0, 1.6, 3.4, 4.6], "rev-vdW-DF2": [-0.8, 1.8, 3.5, 4.7], "optB88-vdW": [-0.6, 1.9, 3.6, 4.9], "HSE06-D3(BJ)": [-1.4, 1.2, 3.0, 4.3], "spread": [0.8, 0.7, 0.6, 0.6]}}, "log10_reverse_rate_constant_per_second": {"r²SCAN+rVV10": [5.7, 6.6, 7.2, 7.6], "rev-vdW-DF2": [5.9, 6.8, 7.3, 7.7], "optB88-vdW": [5.4, 6.4, 7.0, 7.4], "HSE06-D3(BJ)": [4.9, 6.0, 6.7, 7.2], "ωB97M-V": [3.1, 4.5, 5.4, 6.1], "spread": [2.8, 2.3, 1.9, 1.6]}, "desorption_of_its_by_product": {"log10_rate_constant_per_second": {"r²SCAN+rVV10": [12.6, "at once", "at once", "at once"], "rev-vdW-DF2": ["at once", "at once", "at once", "at once"], "optB88-vdW": [12.7, "at once", "at once", "at once"], "HSE06-D3(BJ)": [12.8, "at once", "at once", "at once"], "ωB97M-V": ["at once", "at once", "at once", "at once"]}}, "log10_chance_that_a_colliding_molecule_reacts_before_it_leaves": {"r²SCAN+rVV10": [0.0, -0.2, -1.0, -1.9], "rev-vdW-DF2": [-0.9, -2.1, -2.9, -3.5], "optB88-vdW": [0.0, -0.5, -1.5, -2.2], "HSE06-D3(BJ)": [0.0, 0.0, -0.1, -0.5], "spread": [0.9, 2.1, 2.8, 3.0]}, "log10_rate_per_site_per_second": {"r²SCAN+rVV10": [-1.0, 1.6, 2.9, 2.2], "rev-vdW-DF2": [-0.8, 1.6, 1.2, 0.6], "optB88-vdW": [-0.6, 1.9, 2.6, 1.8], "HSE06-D3(BJ)": [-1.4, 1.2, 3.0, 3.5], "spread": [0.8, 0.7, 1.8, 2.9]}}]}, "notes_on_the_results": {"doubts": ["3 of the face's protons moved to, or well towards, another atom under the bound molecule. The binding includes that, and no barrier to it was searched for.", "The search for poses also met a reacted state (MoCl₅ → MoCl₄(O)* + Cl*, with what it took from the face in brackets) at about -2.3 eV in r²SCAN+rVV10, below the bound molecule and every product on the surface that is given. No path to it is given, so the molecule may be held more firmly than these values and rates suggest."]}, "run_times": ["placing of the adsorbate's starts, by geometry alone: 3 s on 4 vCPUs (AMD EPYC).", "relaxations with a learned potential, and not DFT, 2 runs (138 atoms): 1 to 45 s each on one shared H100.", "anneals by molecular dynamics, and relaxations with a learned potential, and not DFT, 4 runs (136 to 138 atoms): 18 to 54 s each on one shared H100.", "search for poses with the learned potential PET-MAD-S 1.6.0 and D3 (138 atoms): 1,525 s on 16 vCPUs (AMD EPYC).", "r²SCAN+rVV10 relaxation, with the learned potential PET-MAD choosing the steps, 15 runs (132 to 138 atoms): 156 to 2,407 s each on 16 vCPUs (AMD EPYC, Intel Xeon).", "r²SCAN+rVV10 single point, with a search for lower electronic states, 22 runs (132 to 138 atoms): 129 to 1,607 s each on 16 vCPUs (AMD EPYC, Intel Xeon).", "r²SCAN+rVV10 relaxation of a molecule in the DFT code, with the learned potential PET-MAD choosing the steps, 3 runs (2 to 6 atoms): 25 to 104 s each on 8 vCPUs (AMD EPYC, Intel Xeon).", "r²SCAN+rVV10 single point of a molecule in the DFT code, with a search for lower electronic states, 3 runs (2 to 6 atoms): 11 to 59 s each on 8 vCPUs (AMD EPYC).", "search for the step's paths with the learned potential PET-MAD and D3(BJ) (138 atoms): 7,175 s on 16 vCPUs (AMD EPYC).", "first guesses at the step's saddles with the learned potential PET-MAD and D3(BJ) (138 atoms): 558 s on 16 vCPUs (AMD EPYC).", "searches for saddles and their ends with a learned potential, and not DFT, 3 runs (138 atoms): 45 to 271 s each on one shared H100.", "turning groups about their bonds, with no energies: 3 s on 4 vCPUs (AMD EPYC).", "checks of the proposed structures with the learned potential PET-MAD and D3(BJ) (138 atoms): 3,810 s on 8 vCPUs (AMD EPYC).", "r²SCAN+rVV10 search for saddles and their ends in the DFT code, with the learned potential PET-MAD choosing the steps, 3 runs (138 atoms): 586 to 9,154 s each on 32 vCPUs (AMD EPYC, Intel Xeon).", "rev-vdW-DF2 single point, with a search for lower electronic states, 4 runs (132 to 138 atoms): 125 to 719 s each on 16 vCPUs (AMD EPYC, Intel Xeon).", "optB88-vdW single point, with a search for lower electronic states, 4 runs (132 to 138 atoms): 144 to 469 s each on 16 vCPUs (AMD EPYC, Intel Xeon).", "HSE06-D3(BJ) single point, with a search for lower electronic states, 3 runs (136 to 138 atoms): 537 to 1,593 s each on 32 vCPUs (AMD EPYC, Intel Xeon).", "ωB97M-V single point, with a search for lower electronic states (136 atoms): 4,147 s on 32 vCPUs (Intel Xeon).", "rev-vdW-DF2 single point of a molecule in the DFT code, with a search for lower electronic states, 3 runs (2 to 6 atoms): 15 to 55 s each on 8 vCPUs (AMD EPYC, Intel Xeon).", "optB88-vdW single point of a molecule in the DFT code, with a search for lower electronic states, 3 runs (2 to 6 atoms): 15 to 54 s each on 8 vCPUs (AMD EPYC, Intel Xeon).", "HSE06-D3(BJ) single point of a molecule in the DFT code, with a search for lower electronic states (6 atoms): 16 s on one H200.", "HSE06-D3(BJ) single point of a molecule in the DFT code, with a search for lower electronic states, 2 runs (2 atoms): 15 to 49 s each on 8 vCPUs (AMD EPYC, Intel Xeon).", "HSE06-D3(BJ) single point, with a search for lower electronic states (132 atoms): 2,026 s on 16 vCPUs (Intel Xeon).", "rev-vdW-DF2 single points on 5 structures in the DFT code, with a search for lower electronic states (138 atoms): 1,357 s on 16 vCPUs (AMD EPYC).", "optB88-vdW single points on 5 structures in the DFT code, with a search for lower electronic states (138 atoms): 4,370 s on 16 vCPUs (Intel Xeon).", "HSE06-D3(BJ) single points on 5 structures in the DFT code, with a search for lower electronic states (138 atoms): 5,152 s on 32 vCPUs (Intel Xeon).", "r²SCAN+rVV10 search for saddles and their ends in the DFT code, with the learned potential PET-MAD choosing the steps, 2 runs (138 atoms): 4,066 to 24,059 s each on 16 vCPUs (AMD EPYC, Intel Xeon).", "ωB97M-V single point of a molecule in the DFT code, with a search for lower electronic states (6 atoms): 23 s on one H100.", "ωB97M-V single point of a molecule in the DFT code, with a search for lower electronic states (2 atoms): 36 s on 8 vCPUs (AMD EPYC).", "ωB97M-V single point, with a search for lower electronic states (132 atoms): 4,009 s on 16 vCPUs (Intel Xeon).", "rev-vdW-DF2 single points on 6 structures in the DFT code, with a search for lower electronic states (138 atoms): 2,164 s on 16 vCPUs (Intel Xeon).", "optB88-vdW single points on 6 structures in the DFT code, with a search for lower electronic states (138 atoms): 2,120 s on 16 vCPUs (Intel Xeon).", "HSE06-D3(BJ) single points on 6 structures in the DFT code, with a search for lower electronic states (138 atoms): 5,562 s on 32 vCPUs (AMD EPYC).", "ωB97M-V single points on 6 structures in the DFT code, with a search for lower electronic states (138 atoms): 18,402 s on 32 vCPUs (Intel Xeon).", "rev-vdW-DF2 single points on 2 structures in the DFT code, with a search for lower electronic states (138 atoms): 468 s on 16 vCPUs (AMD EPYC).", "optB88-vdW single points on 2 structures in the DFT code, with a search for lower electronic states (138 atoms): 531 s on 16 vCPUs (AMD EPYC).", "HSE06-D3(BJ) single points on 2 structures in the DFT code, with a search for lower electronic states (138 atoms): 1,666 s on 32 vCPUs (AMD EPYC).", "r²SCAN+rVV10 force constants by finite differences in the DFT code, 10 runs (132 to 138 atoms): 945 to 5,164 s each on 16 vCPUs (AMD EPYC, Intel Xeon).", "r²SCAN+rVV10 force constants by finite differences in the DFT code, 2 runs (2 to 6 atoms): 34 to 446 s each on 8 vCPUs (AMD EPYC)."]}